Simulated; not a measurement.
{"formula": "MgCuP", "space_group": "Pnma", "property": "point defect", "of": {"defect": "P vacancy"}, "method": {"name": "HSE06 supercell at one k-point, with the atoms held where r²SCAN left them after a search in PBEsol, and corrected for its size", "program": "VASP 6.6.1, with our DFT code for the band gap and the permittivities, and pydefect 0.10.1 for the correction", "known_error": "Seven anion vacancies' levels were 0.5 eV from measured ones on average."}, "notes": ["Charges from +3 to −1 were calculated, in a supercell of 48 atoms whose images lie 9.6 Å apart. There, at one mean-value k-point, away from Γ, VASP relaxed ten defect structures with PBEsol, and then, with r²SCAN, the best at each charge that the defect held. A relaxation stops, often at its first step in the second functional, once it is predicted to gain under 4 meV more in the first or 8 meV in the second, and that gain is counted. One that runs out of steps may have up to 50 meV left. The size correction (after Kumagai and Oba) uses a static permittivity of 20 to 23 by axis.", "A shallow level's depth isn't the hybrid's own, since the model takes its mass and permittivity from the study in r²SCAN."], "caution": "The crystal's structure or ground state is in some doubt; see the notes after the results.", "values": {"host_band_gap_eV": 0.49, "stable_charges": [1, 0], "transition_levels": [{"charges": "+1/0", "above_valence_band_eV": 0.49, "below_conduction_band_eV": 0.0, "kind": "shallow donor"}]}, "structure": {"cell": {"a": 6.494, "b": 3.824, "c": 7.089}, "sites": [["Mg", "4c", 0.0311, 0.25, 0.1802], ["Cu", "4c", 0.1253, 0.25, 0.5615], ["P", "4c", 0.2537, 0.25, 0.8785]], "relaxed_in": "r²SCAN", "starting_structure": "a calculated one from the Materials Project"}, "ground_state": {"method": "r²SCAN", "program": "our DFT code", "energy_above_hull_meV_per_atom": 0, "magnetic_order": "none"}, "notes_on_the_results": {"notes": ["VASP then ran HSE06 on three of the defect's structures and on the perfect cell, with the atoms held. Those are the states that were stable in r²SCAN or might become so, and the hybrid hasn't tested any other charge. The valence-band top is the perfect cell's highest level, moved by r²SCAN's step from its k-point to the true top, and the gap of 0.5 eV is HSE06's by our DFT code.", "As the Fermi level rises through the gap, the defect's charge goes from +1 to 0. (+1/0) is shallow: no deeper state of its electron was found, and a hydrogen-like model with a calculated band mass of 0.34 free-electron masses binds it by under 0.01 eV. No negative state was found to be stable in the gap (though the crossing (+1/−1) lies only 0.18 eV inside the conduction band).", "Counting from the valence-band top, the study from r²SCAN's energies, in the same gap, has (+1/0) at 0.46 eV.", "At a charge of +1, its 4 nearest Cu (at first 2.40 to 2.45 Å away) move by up to 0.1 Å outwards and 0.1 Å inwards, and its 5 nearest Mg (at first 2.58 to 2.75 Å away) move by under 0.05 Å on average.", "The remaining notes are on the crystal's structure and ground state.", "In r²SCAN, a gap as narrow as this crystal's is often half the real one, or less."]}, "run_times": {"this_property": ["Our DFT code, r²SCAN single point (12 atoms, 54 k-points): 8 s on 4 vCPUs (AMD EPYC).", "Our DFT code, HSE06 single point with band energies (12 atoms, 108 k-points, bands at 3 k-points): 89 s on 16 vCPUs (AMD EPYC).", "Our DFT code, r²SCAN single point with band energies (12 atoms, 108 k-points, bands at 4 k-points): 9 s on 4 vCPUs (AMD EPYC).", "Our DFT code, r²SCAN DFPT Γ-point phonons, permittivity and Born charges with their ground state (12 atoms, 128 k-points, 432-point k-mesh for the density and further k-points of its own for the field's response): 1.9 min on 16 vCPUs (AMD EPYC).", "pydefect, finite-size charge corrections, 11 runs: 2 to 4 s each on 4 vCPUs (AMD EPYC), summing to 28 s.", "Its runs, timed or not, include those on the perfect crystal, and the semilocal search for the defect's structures."]}}